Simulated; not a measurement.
{"series": "On InF₃(01-12), a reagent hands one CH₃ to one In atom, and leaves with one of the surface's halogen atoms", "what_changes": "the reagent", "about": "These values are gathered from the members' own records, and the series may have further members that aren't given here. A pair of members is compared in the methods that have both. The methods disagree on it if two put it in opposite orders, each by more than any stated margin, and it's otherwise too close to tell if one is within that margin. Signs are counted likewise. A percentage is null where the mean size is within the margin. Agreement between methods doesn't show that they're right.", "quantities": [{"quantity": "the barrier from the lowest earlier minimum on the surface to the saddle, in eV", "methods_and_checks": ["A model of a step in thermal atomic layer etching. Materials and reagents are varied systematically, so this pair needn't be a known or workable etch. A star marks what is bound to the surface. Each gas is the one written molecule, though some would condense or form dimers, as those of Al and Ga do strongly. Plane-wave PAW DFT on slabs in the DFT code, with no zero-point terms. A learned potential proposed the structures, r²SCAN+rVV10 converged them, and any other method is a single point on those. This sort missed our check against the temperatures at which chlorosilanes begin to exchange Cl for F on fluoride powders, which tests only an order. Over 14 cases, the path's highest point over the free reagent in r²SCAN+rVV10 put 16 of 22 like pairs (73%) in the measured order, where the mark was 75% and chance gives 50%. No other reagent or sort of surface was tested. Si(CH₃)₄, which doesn't react, lay above SiCl₄ on 5 of the 5 fluorides that have both values, where the mark was 5 of 6. No single step's measured barrier was found. RPBE has no dispersion term, so can put a state that dispersion binds, as it does a large adsorbed molecule, far too high. The methods' agreement is therefore also counted without it. A search with twice the effort and another seed led DFT to a highest saddle or a product over 0.1 eV lower in 8 of 28 repeated cases (by up to 1.19 eV), and to another sort of outcome in 3. On bare oxides alone, it found a lower one in 4 of 7. "], "members": [{"member": "AlCl(CH₃)₂", "note": "F* + AlCl(CH₃)₂ → CH₃* + AlFCl(CH₃). Al goes to a bridging F that isn't bonded to that In atom. In r²SCAN+rVV10 this path's own products lie 1.6 eV above the saddle.", "r²SCAN+rVV10": 0.28, "HSE06-D3(BJ)": 0.43, "rev-vdW-DF2": 0.28, "RPBE": 0.68, "ωB97M-V": 0.37}, {"member": "B(CH₃)₃", "note": "F* + B(CH₃)₃ → CH₃* + BF(CH₃)₂. B goes to a bridging F of the same In atom. The B–F bond forms before the path's start. Any barrier on the way into that adduct is unknown. In r²SCAN+rVV10 this path's own products lie 0.4 eV above the saddle.", "r²SCAN+rVV10": 0.12, "HSE06-D3(BJ)": 0.11, "rev-vdW-DF2": 0.05, "RPBE": 0.06, "ωB97M-V": 0.13}, {"member": "Ga(CH₃)₃", "note": "No reliable value was found."}, {"member": "Si(CH₃)₄", "note": "F* + Si(CH₃)₄ → CH₃* + SiF(CH₃)₃. Si goes to a bridging F of the same In atom. Its own record lists a doubt.", "r²SCAN+rVV10": 0.87, "HSE06-D3(BJ)": 0.89, "rev-vdW-DF2": 0.75, "RPBE": 1.03, "ωB97M-V": 0.89}, {"member": "Zn(CH₃)₂", "note": "F* + Zn(CH₃)₂ → CH₃* + ZnF(CH₃). Zn goes to a bridging F of the same In atom. Another pose relaxed to a reacted state, so there may be an easier way. In r²SCAN+rVV10 this path's own products lie 1.4 eV above the saddle. Its own record lists a doubt. Its saddle is very loose, or another motion's.", "r²SCAN+rVV10": 0.01, "HSE06-D3(BJ)": -0.03, "rev-vdW-DF2": -0.02, "RPBE": -0.06, "ωB97M-V": 0.0}], "agreement": {"margin": 0.03, "all methods but RPBE": {"on_each_member's_sign": {"agree": 3, "disagree": 0, "too_close_to_tell": 1}, "on_each_pair's_order": {"agree": 6, "disagree": 0}}, "all methods": {"on_each_member's_sign": {"agree": 3, "disagree": 0, "too_close_to_tell": 1}, "on_each_pair's_order": {"agree": 6, "disagree": 0}}, "HSE06-D3(BJ) against r²SCAN+rVV10": {"on_each_member's_sign": {"agree": 3, "disagree": 0, "too_close_to_tell": 1}, "on_each_pair's_order": {"agree": 6, "disagree": 0}, "mean_difference": 0.03, "mean_absolute_difference_as_percent_of_the_mean_size": 17.2, "mean_absolute_difference_in_changes_between_members_as_percent_of_their_mean_size": 21.9}, "rev-vdW-DF2 against r²SCAN+rVV10": {"on_each_member's_sign": {"agree": 3, "disagree": 0, "too_close_to_tell": 1}, "on_each_pair's_order": {"agree": 6, "disagree": 0}, "mean_difference": -0.055, "mean_absolute_difference_as_percent_of_the_mean_size": 17.2, "mean_absolute_difference_in_changes_between_members_as_percent_of_their_mean_size": 14.6}, "ωB97M-V against r²SCAN+rVV10": {"on_each_member's_sign": {"agree": 3, "disagree": 0, "too_close_to_tell": 1}, "on_each_pair's_order": {"agree": 6, "disagree": 0}, "mean_difference": 0.0275, "mean_absolute_difference_as_percent_of_the_mean_size": 10.2, "mean_absolute_difference_in_changes_between_members_as_percent_of_their_mean_size": 11.3}, "RPBE against r²SCAN+rVV10": {"on_each_member's_sign": {"agree": 3, "disagree": 0, "too_close_to_tell": 1}, "on_each_pair's_order": {"agree": 6, "disagree": 0}, "mean_difference": 0.108, "mean_absolute_difference_as_percent_of_the_mean_size": 53.9, "mean_absolute_difference_in_changes_between_members_as_percent_of_their_mean_size": 59.5}}}, {"quantity": "the largest rise on the whole way from the reactants to the products, any desorption included, in eV", "methods_and_checks": ["A model of a step in thermal atomic layer etching. Materials and reagents are varied systematically, so this pair needn't be a known or workable etch. A star marks what is bound to the surface. Each gas is the one written molecule, though some would condense or form dimers, as those of Al and Ga do strongly. Plane-wave PAW DFT on slabs in the DFT code, with no zero-point terms. A learned potential proposed the structures, r²SCAN+rVV10 converged them, and any other method is a single point on those. This sort missed our check against the temperatures at which chlorosilanes begin to exchange Cl for F on fluoride powders, which tests only an order. Over 14 cases, the path's highest point over the free reagent in r²SCAN+rVV10 put 16 of 22 like pairs (73%) in the measured order, where the mark was 75% and chance gives 50%. No other reagent or sort of surface was tested. Si(CH₃)₄, which doesn't react, lay above SiCl₄ on 5 of the 5 fluorides that have both values, where the mark was 5 of 6. No single step's measured barrier was found. RPBE has no dispersion term, so can put a state that dispersion binds, as it does a large adsorbed molecule, far too high. The methods' agreement is therefore also counted without it. A search with twice the effort and another seed led DFT to a highest saddle or a product over 0.1 eV lower in 8 of 28 repeated cases (by up to 1.19 eV), and to another sort of outcome in 3. On bare oxides alone, it found a lower one in 4 of 7. "]}, {"quantity": "the saddle's energy from the gas, in eV", "methods_and_checks": ["A model of a step in thermal atomic layer etching. Materials and reagents are varied systematically, so this pair needn't be a known or workable etch. A star marks what is bound to the surface. Each gas is the one written molecule, though some would condense or form dimers, as those of Al and Ga do strongly. Plane-wave PAW DFT on slabs in the DFT code, with no zero-point terms. A learned potential proposed the structures, r²SCAN+rVV10 converged them, and any other method is a single point on those. This sort missed our check against the temperatures at which chlorosilanes begin to exchange Cl for F on fluoride powders, which tests only an order. Over 14 cases, the path's highest point over the free reagent in r²SCAN+rVV10 put 16 of 22 like pairs (73%) in the measured order, where the mark was 75% and chance gives 50%. No other reagent or sort of surface was tested. Si(CH₃)₄, which doesn't react, lay above SiCl₄ on 5 of the 5 fluorides that have both values, where the mark was 5 of 6. No single step's measured barrier was found. RPBE has no dispersion term, so can put a state that dispersion binds, as it does a large adsorbed molecule, far too high. The methods' agreement is therefore also counted without it. A search with twice the effort and another seed led DFT to a highest saddle or a product over 0.1 eV lower in 8 of 28 repeated cases (by up to 1.19 eV), and to another sort of outcome in 3. On bare oxides alone, it found a lower one in 4 of 7. "], "members": [{"member": "AlCl(CH₃)₂", "note": "F* + AlCl(CH₃)₂ → CH₃* + AlFCl(CH₃). Al goes to a bridging F that isn't bonded to that In atom. In r²SCAN+rVV10 this path's own products lie 1.6 eV above the saddle.", "r²SCAN+rVV10": -1.9, "HSE06-D3(BJ)": -1.74, "rev-vdW-DF2": -1.67, "RPBE": -0.52, "ωB97M-V": -1.76}, {"member": "B(CH₃)₃", "note": "F* + B(CH₃)₃ → CH₃* + BF(CH₃)₂. B goes to a bridging F of the same In atom. The B–F bond forms before the path's start. Any barrier on the way into that adduct is unknown. In r²SCAN+rVV10 this path's own products lie 0.4 eV above the saddle.", "r²SCAN+rVV10": -0.31, "HSE06-D3(BJ)": -0.28, "rev-vdW-DF2": -0.29, "RPBE": 0.49, "ωB97M-V": -0.2}, {"member": "Ga(CH₃)₃", "note": "F* + Ga(CH₃)₃ → CH₃* + GaF(CH₃)₂. Ga goes to a bridging F that isn't bonded to that In atom. The Ga–F bond is already made at the path's start, and its forming may have a barrier. In r²SCAN+rVV10 this path's own products lie 0.9 eV above the saddle. No path was converged up to one of its minima, so a higher saddle may lie there. Its own record lists a doubt. Its saddle is very loose, or another motion's.", "r²SCAN+rVV10": -0.57, "HSE06-D3(BJ)": -0.55, "rev-vdW-DF2": -0.64, "RPBE": 0.3, "ωB97M-V": -0.49}, {"member": "Si(CH₃)₄", "note": "F* + Si(CH₃)₄ → CH₃* + SiF(CH₃)₃. Si goes to a bridging F of the same In atom. Its own record lists a doubt.", "r²SCAN+rVV10": 0.43, "HSE06-D3(BJ)": 0.45, "rev-vdW-DF2": 0.42, "RPBE": 1.32, "ωB97M-V": 0.48}, {"member": "Zn(CH₃)₂", "note": "F* + Zn(CH₃)₂ → CH₃* + ZnF(CH₃). Zn goes to a bridging F of the same In atom. Another pose relaxed to a reacted state, so there may be an easier way. In r²SCAN+rVV10 this path's own products lie 1.4 eV above the saddle. Its own record lists a doubt. Its saddle is very loose, or another motion's.", "r²SCAN+rVV10": -0.46, "HSE06-D3(BJ)": -0.33, "rev-vdW-DF2": -0.23, "RPBE": 0.66, "ωB97M-V": -0.36}], "agreement": {"margin": 0.03, "all methods but RPBE": {"on_each_member's_sign": {"agree": 5, "disagree": 0}, "on_each_pair's_order": {"agree": 9, "disagree": 1}}, "all methods": {"on_each_member's_sign": {"agree": 2, "disagree": 3}, "on_each_pair's_order": {"agree": 9, "disagree": 1}}, "HSE06-D3(BJ) against r²SCAN+rVV10": {"on_each_member's_sign": {"agree": 5, "disagree": 0}, "on_each_pair's_order": {"agree": 10, "disagree": 0}, "mean_difference": 0.072, "mean_absolute_difference_as_percent_of_the_mean_size": 9.8, "mean_absolute_difference_in_changes_between_members_as_percent_of_their_mean_size": 7.9}, "rev-vdW-DF2 against r²SCAN+rVV10": {"on_each_member's_sign": {"agree": 5, "disagree": 0}, "on_each_pair's_order": {"agree": 9, "disagree": 1}, "mean_difference": 0.08, "mean_absolute_difference_as_percent_of_the_mean_size": 15.3, "mean_absolute_difference_in_changes_between_members_as_percent_of_their_mean_size": 17.1}, "ωB97M-V against r²SCAN+rVV10": {"on_each_member's_sign": {"agree": 5, "disagree": 0}, "on_each_pair's_order": {"agree": 10, "disagree": 0}, "mean_difference": 0.096, "mean_absolute_difference_as_percent_of_the_mean_size": 13.1, "mean_absolute_difference_in_changes_between_members_as_percent_of_their_mean_size": 4.3}, "RPBE against r²SCAN+rVV10": {"on_each_member's_sign": {"agree": 2, "disagree": 3}, "on_each_pair's_order": {"agree": 9, "disagree": 1}, "mean_difference": 1.01, "mean_absolute_difference_as_percent_of_the_mean_size": 137.9, "mean_absolute_difference_in_changes_between_members_as_percent_of_their_mean_size": 28.7}}}, {"quantity": "the adsorption energy, in eV", "methods_and_checks": ["A model of a step in thermal atomic layer etching. Materials and reagents are varied systematically, so this pair needn't be a known or workable etch. A star marks what is bound to the surface. Each gas is the one written molecule, though some would condense or form dimers, as those of Al and Ga do strongly. Plane-wave PAW DFT on slabs in the DFT code, with no zero-point terms. A learned potential proposed the structures, r²SCAN+rVV10 converged them, and any other method is a single point on those. This sort missed our check against the temperatures at which chlorosilanes begin to exchange Cl for F on fluoride powders, which tests only an order. Over 14 cases, the path's highest point over the free reagent in r²SCAN+rVV10 put 16 of 22 like pairs (73%) in the measured order, where the mark was 75% and chance gives 50%. No other reagent or sort of surface was tested. Si(CH₃)₄, which doesn't react, lay above SiCl₄ on 5 of the 5 fluorides that have both values, where the mark was 5 of 6. No single step's measured barrier was found. RPBE has no dispersion term, so can put a state that dispersion binds, as it does a large adsorbed molecule, far too high. The methods' agreement is therefore also counted without it. A search with twice the effort and another seed led DFT to a highest saddle or a product over 0.1 eV lower in 8 of 28 repeated cases (by up to 1.19 eV), and to another sort of outcome in 3. On bare oxides alone, it found a lower one in 4 of 7. "], "members": [{"member": "AlCl(CH₃)₂", "note": "F* + AlCl(CH₃)₂ → CH₃* + AlFCl(CH₃). The gas is bound as an adduct, by its Al to the surface's F.", "r²SCAN+rVV10": -2.19, "HSE06-D3(BJ)": -2.17, "rev-vdW-DF2": -1.95, "RPBE": -1.2, "ωB97M-V": -2.13}, {"member": "B(CH₃)₃", "note": "F* + B(CH₃)₃ → CH₃* + BF(CH₃)₂. The gas is bound as an adduct, by its B to the surface's F.", "r²SCAN+rVV10": -0.43, "HSE06-D3(BJ)": -0.39, "rev-vdW-DF2": -0.34, "RPBE": 0.42, "ωB97M-V": -0.33}, {"member": "Ga(CH₃)₃", "note": "F* + Ga(CH₃)₃ → CH₃* + GaF(CH₃)₂. The gas is bound as an adduct, by its Ga to the surface's F. A ligand has all but passed to the surface. Its own record lists a doubt.", "r²SCAN+rVV10": -1.39, "HSE06-D3(BJ)": -1.32, "rev-vdW-DF2": -1.27, "RPBE": -0.41, "ωB97M-V": -1.28}, {"member": "Si(CH₃)₄", "note": "F* + Si(CH₃)₄ → CH₃* + SiF(CH₃)₃. Its own record lists a doubt.", "r²SCAN+rVV10": -0.44, "HSE06-D3(BJ)": -0.43, "rev-vdW-DF2": -0.33, "RPBE": 0.29, "ωB97M-V": -0.41}, {"member": "Zn(CH₃)₂", "note": "F* + Zn(CH₃)₂ → CH₃* + ZnF(CH₃). Its own record lists a doubt.", "r²SCAN+rVV10": -0.48, "HSE06-D3(BJ)": -0.3, "rev-vdW-DF2": -0.21, "RPBE": 0.71, "ωB97M-V": -0.36}], "agreement": {"margin": 0.03, "all methods but RPBE": {"on_each_member's_sign": {"agree": 5, "disagree": 0}, "on_each_pair's_order": {"agree": 7, "disagree": 2, "too_close_to_tell": 1}}, "all methods": {"on_each_member's_sign": {"agree": 2, "disagree": 3}, "on_each_pair's_order": {"agree": 7, "disagree": 2, "too_close_to_tell": 1}}, "HSE06-D3(BJ) against r²SCAN+rVV10": {"on_each_member's_sign": {"agree": 5, "disagree": 0}, "on_each_pair's_order": {"agree": 7, "disagree": 2, "too_close_to_tell": 1}, "mean_difference": 0.064, "mean_absolute_difference_as_percent_of_the_mean_size": 6.5, "mean_absolute_difference_in_changes_between_members_as_percent_of_their_mean_size": 8.7}, "rev-vdW-DF2 against r²SCAN+rVV10": {"on_each_member's_sign": {"agree": 5, "disagree": 0}, "on_each_pair's_order": {"agree": 7, "disagree": 2, "too_close_to_tell": 1}, "mean_difference": 0.166, "mean_absolute_difference_as_percent_of_the_mean_size": 16.8, "mean_absolute_difference_in_changes_between_members_as_percent_of_their_mean_size": 11.0}, "ωB97M-V against r²SCAN+rVV10": {"on_each_member's_sign": {"agree": 5, "disagree": 0}, "on_each_pair's_order": {"agree": 7, "disagree": 1, "too_close_to_tell": 2}, "mean_difference": 0.084, "mean_absolute_difference_as_percent_of_the_mean_size": 8.5, "mean_absolute_difference_in_changes_between_members_as_percent_of_their_mean_size": 5.1}, "RPBE against r²SCAN+rVV10": {"on_each_member's_sign": {"agree": 2, "disagree": 3}, "on_each_pair's_order": {"agree": 7, "disagree": 2, "too_close_to_tell": 1}, "mean_difference": 0.948, "mean_absolute_difference_as_percent_of_the_mean_size": 96.1, "mean_absolute_difference_in_changes_between_members_as_percent_of_their_mean_size": 23.7}}}, {"quantity": "the reaction energy, in eV", "methods_and_checks": ["A model of a step in thermal atomic layer etching. Materials and reagents are varied systematically, so this pair needn't be a known or workable etch. A star marks what is bound to the surface. Each gas is the one written molecule, though some would condense or form dimers, as those of Al and Ga do strongly. Plane-wave PAW DFT on slabs in the DFT code, with no zero-point terms. A learned potential proposed the structures, r²SCAN+rVV10 converged them, and any other method is a single point on those. This sort missed our check against the temperatures at which chlorosilanes begin to exchange Cl for F on fluoride powders, which tests only an order. Over 14 cases, the path's highest point over the free reagent in r²SCAN+rVV10 put 16 of 22 like pairs (73%) in the measured order, where the mark was 75% and chance gives 50%. No other reagent or sort of surface was tested. Si(CH₃)₄, which doesn't react, lay above SiCl₄ on 5 of the 5 fluorides that have both values, where the mark was 5 of 6. No single step's measured barrier was found. RPBE has no dispersion term, so can put a state that dispersion binds, as it does a large adsorbed molecule, far too high. The methods' agreement is therefore also counted without it. A search with twice the effort and another seed led DFT to a highest saddle or a product over 0.1 eV lower in 8 of 28 repeated cases (by up to 1.19 eV), and to another sort of outcome in 3. On bare oxides alone, it found a lower one in 4 of 7. "], "members": [{"member": "AlCl(CH₃)₂", "note": "F* + AlCl(CH₃)₂ → CH₃* + AlFCl(CH₃).", "r²SCAN+rVV10": -0.32, "HSE06-D3(BJ)": -0.41, "rev-vdW-DF2": -0.58, "RPBE": -0.48, "ωB97M-V": -0.35}, {"member": "B(CH₃)₃", "note": "F* + B(CH₃)₃ → CH₃* + BF(CH₃)₂.", "r²SCAN+rVV10": 0.05, "HSE06-D3(BJ)": -0.08, "rev-vdW-DF2": -0.23, "RPBE": -0.17, "ωB97M-V": 0.0}, {"member": "Ga(CH₃)₃", "note": "F* + Ga(CH₃)₃ → CH₃* + GaF(CH₃)₂. Its own record lists a doubt.", "r²SCAN+rVV10": 0.28, "HSE06-D3(BJ)": 0.19, "rev-vdW-DF2": -0.01, "RPBE": 0.06, "ωB97M-V": 0.28}, {"member": "Si(CH₃)₄", "note": "F* + Si(CH₃)₄ → CH₃* + SiF(CH₃)₃. Its own record lists a doubt.", "r²SCAN+rVV10": -0.01, "HSE06-D3(BJ)": -0.09, "rev-vdW-DF2": -0.24, "RPBE": -0.17, "ωB97M-V": -0.03}, {"member": "Zn(CH₃)₂", "note": "F* + Zn(CH₃)₂ → CH₃* + ZnF(CH₃). The surface after is in the lowest form that was found with the ligand on that atom, and not the path's own. Its own record lists a doubt.", "r²SCAN+rVV10": 0.51, "rev-vdW-DF2": 0.22, "RPBE": 0.29, "HSE06-D3(BJ)": 0.39, "ωB97M-V": 0.49}], "agreement": {"margin": 0.03, "all methods but RPBE": {"on_each_member's_sign": {"agree": 2, "disagree": 1, "too_close_to_tell": 2}, "on_each_pair's_order": {"agree": 9, "disagree": 0, "too_close_to_tell": 1}}, "all methods": {"on_each_member's_sign": {"agree": 2, "disagree": 1, "too_close_to_tell": 2}, "on_each_pair's_order": {"agree": 9, "disagree": 0, "too_close_to_tell": 1}}, "HSE06-D3(BJ) against r²SCAN+rVV10": {"on_each_member's_sign": {"agree": 3, "disagree": 1, "too_close_to_tell": 1}, "on_each_pair's_order": {"agree": 9, "disagree": 0, "too_close_to_tell": 1}, "mean_difference": -0.102, "mean_absolute_difference_as_percent_of_the_mean_size": 43.6, "mean_absolute_difference_in_changes_between_members_as_percent_of_their_mean_size": 6.7}, "rev-vdW-DF2 against r²SCAN+rVV10": {"on_each_member's_sign": {"agree": 2, "disagree": 1, "too_close_to_tell": 2}, "on_each_pair's_order": {"agree": 9, "disagree": 0, "too_close_to_tell": 1}, "mean_difference": -0.27, "mean_absolute_difference_as_percent_of_the_mean_size": 115.4, "mean_absolute_difference_in_changes_between_members_as_percent_of_their_mean_size": 7.7}, "ωB97M-V against r²SCAN+rVV10": {"on_each_member's_sign": {"agree": 3, "disagree": 0, "too_close_to_tell": 2}, "on_each_pair's_order": {"agree": 9, "disagree": 0, "too_close_to_tell": 1}, "mean_difference": -0.024, "mean_absolute_difference_as_percent_of_the_mean_size": 10.3, "mean_absolute_difference_in_changes_between_members_as_percent_of_their_mean_size": 5.6}, "RPBE against r²SCAN+rVV10": {"on_each_member's_sign": {"agree": 3, "disagree": 1, "too_close_to_tell": 1}, "on_each_pair's_order": {"agree": 9, "disagree": 0, "too_close_to_tell": 1}, "mean_difference": -0.196, "mean_absolute_difference_as_percent_of_the_mean_size": 83.8, "mean_absolute_difference_in_changes_between_members_as_percent_of_their_mean_size": 9.2}}}]}